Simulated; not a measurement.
{"formula": "LaRhAl4", "space_group": "Cmcm", "property": "electric field gradients and quadrupole couplings", "method": {"name": "r²SCAN", "program": "dft", "known_error": "In our tests on 74 crystals, 83 quadrupole couplings of various elements lay typically 10% from the measured ones, and within 25% four times in five, though small ones can be far off."}, "notes": ["The gradients are for atoms at rest. Vzz is the tensor's principal value of largest size. A coupling is the size of eQVzz/h, for the isotope's tabulated quadrupole moment Q (Stone, IAEA, INDC(NDS)-0833, 2021). A site's number counts its element's sites in the structure's order."], "caution": "Some of these results are doubtful; see the notes after them.", "values": {"sites": {"La": {"Vzz_1e21_V_per_m2": 9.03, "asymmetry": 0.61, "isotope": "139La", "quadrupole_coupling_size_MHz": 45.0, "highest_NQR_line_MHz": 9.26}, "Rh": {"Vzz_1e21_V_per_m2": 3.37, "asymmetry": 0.38}, "Al1": {"Vzz_1e21_V_per_m2": 1.68, "asymmetry": 0.76, "Vzz_axis": "at 48° to its shortest bond (to Al)", "isotope": "27Al", "quadrupole_coupling_size_MHz": 5.95, "highest_NQR_line_MHz": 1.64}, "Al2": {"Vzz_1e21_V_per_m2": -3.89, "asymmetry": 0.3, "Vzz_axis": "along b (towards a neighbouring Rh)", "isotope": "27Al", "quadrupole_coupling_size_MHz": 13.8, "highest_NQR_line_MHz": 4.07}, "Al3": {"Vzz_1e21_V_per_m2": 2.61, "asymmetry": 0.53, "Vzz_axis": "along b", "isotope": "27Al", "quadrupole_coupling_size_MHz": 9.25, "highest_NQR_line_MHz": 2.65}}}, "structure": {"cell": {"a": 4.244, "b": 16.27, "c": 6.722}, "sites": [["La", "4c", 0, 0.3851, 0.25], ["Rh", "4c", 0, 0.7232, 0.25], ["Al", "4a", 0, 0, 0], ["Al", "4c", 0, 0.5766, 0.25], ["Al", "8f", 0, 0.1907, 0.0547]], "relaxed_in": "r²SCAN", "starting_structure": "a calculated one from the Alexandria database"}, "ground_state": {"method": "r²SCAN", "program": "dft", "energy_above_hull_meV_per_atom": 52, "magnetic_order": "none"}, "notes_on_the_results": {"notes": ["By Löwdin's projections, Al1's p orbital along the axis of Vzz holds 0.62 electrons, and the two across it 0.72 each on average; Al2's p orbital along the axis of Vzz holds 0.78 electrons, and the two across it 0.62 each on average; Al3's p orbital along the axis of Vzz holds 0.64 electrons, and the two across it 0.74 each on average. These counts move charge from anions to cations, so they compare only between sites with like neighbours, and to about 0.03 electron. In our tests an imbalance of under 0.2 electron followed the gradient poorly.", "At La and Rh, a coarser mesh of k-points may change the gradient by up to a quarter, or by 0.04 × 10²¹ V/m² where it is small.", "The remaining notes are on the crystal's structure and ground state.", "Another structure of this formula, one built by analogy with a form of LaCoAl₄, in space group Pmma, lies 30 meV per atom below the crystal."]}, "run_times": {"this_property": ["r²SCAN single point with electric field gradients (12 atoms, 800 k-points): 18 s on 16 vCPUs (Intel Xeon).", "r²SCAN single point with electric field gradients (12 atoms, 360 k-points): 41 s on 4 vCPUs (Intel Xeon).", "r²SCAN single point (12 atoms, 360 k-points): 34 s on 4 vCPUs (Intel Xeon).", "Together these used 9.8 vCPU-minutes."]}}